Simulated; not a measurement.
{"formula": "Rb2SiBr6", "space_group": "Fm-3m", "property": "effective masses", "method": {"name": "r²SCAN+rVV10 without spin–orbit coupling or phonons, as the bare bands' conductivity masses, averaged over each edge's carriers at 300 K", "program": "The DFT code and BoltzTraP2 26.3.1", "known_error": "In our tests against HSE06 with spin–orbit coupling, r²SCAN's mean masses were 8% off for the electrons of 12 semiconductors and 13% off for the holes of nine, which were mostly too light."}, "notes": ["The distance to the next band is the least at one k-point, among the states within 0.1 eV of the edge.", "Spin–orbit coupling splits a degenerate valence top, and in our tests on nine cubic crystals made the holes' density-of-states mass 1.8 times lighter.", "The remaining notes are on the crystal's structure and ground state.", "The gap of a halide in r²SCAN+rVV10 is typically 25 to 35% too narrow, by our tests."], "structure": {"cell": {"a": 10.298}, "sites": [["Rb", "8c", 0.25, 0.25, 0.25], ["Si", "4a", 0, 0, 0], ["Br", "24e", 0.2344, 0, 0]], "relaxed_in": "r²SCAN+rVV10", "starting_structure": "a calculated one from the Alexandria database"}, "values": {"electron_mass_mₑ": 0.41, "electron_density_of_states_mass_mₑ": 0.4, "effective_density_of_conduction_states_at_300_K_per_cm3": 6.4e+18, "conduction_bottom_at": "Γ", "distance_to_the_next_conduction_band_eV": 3.59, "hole_mass_mₑ": 1.5, "hole_density_of_states_mass_mₑ": 5.6, "effective_density_of_valence_states_at_300_K_per_cm3": 3.4e+20, "valence_top_at": "Γ", "distance_to_the_next_valence_band_eV": 0.0}, "ground_state": {"method": "r²SCAN+rVV10", "program": "dft", "energy_above_hull_meV_per_atom": 26, "magnetic_order": "none"}, "notes_on_the_results": {"notes": ["Three bands meet at the valence top, to within 5 meV."]}, "run_times": {"this_property": ["r²SCAN+rVV10 single point with band energies, 2 runs (9 atoms, 4×4×4 k-mesh): 6 s (bands at 16 k-points) and 13 s (bands at 10 k-points) on 4 vCPUs (Intel Xeon).", "r²SCAN+rVV10 single point with band energies, 4 runs (9 atoms, 4×4×4 k-mesh): from 8 s (bands at 142 k-points) to 14 s (bands at 320 k-points) on 16 vCPUs (Intel Xeon), summing to 47 s.", "BoltzTraP2, band interpolation and Boltzmann transport (9 atoms, 4 bands, 224 irreducible k-points): 5 s on 4 vCPUs (AMD EPYC).", "Together these used 14 vCPU-minutes."]}}